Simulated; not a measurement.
{"formula": "NaMgAlH6", "space_group": "P4_2nm", "property": "Bader charges", "method": {"name": "r²SCAN, with Bader's analysis of the density", "program": "our DFT code", "known_error": "In our tests on over 100 crystals, our DFT code's and VASP's mean charges of an element differed by 0.01 e in the median, and by about 0.3 e at most, in perchlorates, where our DFT code's match a calculation with all the electrons."}, "notes": ["A Bader charge is not an oxidation state: in a salt it's usually smaller, and in an alloy it also counts how the atoms share the space.", "Our own script averages the atoms' charges, and gives any maximum of the density on a bond between two like atoms of a non-metal or metalloid to those atoms.", "The remaining notes are on the crystal's structure and ground state.", "The gap in r²SCAN is typically 20 to 30% too narrow, by our tests."], "values": {"mean_charges_e": {"Na": 0.84, "Mg": 1.68, "Al": 2.37, "H": -0.81}, "mean_basin_volumes_Å3": {"Na": 8.5, "Mg": 6.1, "Al": 4.7, "H": 11.9}}, "structure": {"cell": {"a": 4.514, "c": 8.9}, "sites": [["Na", "2a", 0, 0, 0], ["Mg", "2a", 0, 0, 0.3329], ["Al", "2a", 0, 0, 0.6656], ["H", "4c", 0.1744, 0.1744, 0.5148], ["H", "4c", 0.1985, 0.1985, 0.803], ["H", "4c", 0.2281, 0.2281, 0.1806]], "relaxed_in": "r²SCAN", "starting_structure": "a calculated one from the Alexandria database"}, "ground_state": {"method": "r²SCAN", "program": "our DFT code", "energy_above_hull_meV_per_atom": 39, "magnetic_order": "none"}, "run_times": {"this_property": ["Our DFT code, r²SCAN single point with Bader charges (18 atoms, 192 k-points): 20 s on 4 vCPUs (Intel Xeon)."]}}